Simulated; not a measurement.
{"fragment": "Si3H8", "formula": "Si3H8", "covered_by": "O*, 16 in the cell, or 12.9 a nm²", "face": "tetragonal WSi₂(112)", "about": "Part of a network of reactions for the thermal atomic layer deposition of WSi2 on itself. The slab was cut from the crystal at rev-vdW-DF2's lattice (a = 3.226, c = 7.858 Å), and is 8.4 Å thick, with its lowest 57% of atoms held and Si outermost. In rev-vdW-DF2 it had the lowest surface energy of 19 endings of 9 low-index faces that aren't polar, each in its smallest cell, at chemical potentials midway between those of the film's equilibria with its two neighbouring solids. In rev-vdW-DF2's tests of this slab with Cl, CO and an adatom, a finer k-mesh than the energies' moved an energy of adsorption by up to 0.005 eV (0.3%), a wider cell (where the site was the same) by 0.04 eV (2.4%), and more held layers by 0.09 eV (5.5%), where the percentages are of those energies' mean size. Its outer atoms shift off their symmetric places, in patterns that lie within 0.02 eV a cell of one another. The film is taken to be this form of the crystal, though it may grow in another, or be amorphous.", "method": "Plane-wave PAW DFT in our DFT code. rev-vdW-DF2 made the structures and vibrations, from starts that learned potentials proposed, and r²SCAN+rVV10, optB88-vdW and RPBE are single points on those structures. optB88-vdW is close kin to rev-vdW-DF2, so their agreement shows little. RPBE has no dispersion, so it binds large fragments too weakly, to the slab and to each other. A star marks what is adsorbed. Energies are electronic, with no zero-point energy unless they say so. PET-MAD ran with D3 dispersion. The slab is W24Si60, with its lowest 48 atoms held, in a cell of 1.24 nm² by 27.5 Å, with a dipole correction. Its k-mesh is 2×2 shifted for structures and 3×3 for energies, which are extrapolated from a Gaussian smearing of 0.2 eV. Each energy had a search for lower electronic states. rev-vdW-DF2's also tested for a magnet, and the other methods have spin only where it found one. In a bond or a structure the slab's atoms are marked (s) and the layer's (l), and z is from the slab's highest atom under the layer alone. Atoms count as bonded within 1.22 times the sum of their covalent radii plus 0.1 Å, and hollows of different stacking aren't told apart. Wavenumbers are with the slab held still, so by the reduced mass the stretch of a bond to one of its atoms is too low, by up to about half where that atom is much the lighter. The layer is held still too, so the stretch of a heavy atom's bond to one of its light atoms can be several times too low. The layer's copies are spectators, and whatever the equation names is added to them. Every structure has that same count, which stay whole on the slab but are arranged anew, and its energy is taken against the layer alone, as its own search arranged it, which needn't be the lowest way. What is added can squeeze the spectators into the rest of a small cell, which can cost more than on a wide face at this coverage. Only a metal atom that is added, bare or in a complex, may bond to spectators, and not if one of its ligands is their like. Any other bond to one counts as another species, and so as another step. Whether such a layer would form, or last at a process's temperature, isn't tested here.", "the_layer_alone_in_rev-vdW-DF2": {"copies_by_their_bonds": {"O to 2 Si": 12, "O to 2 Si and 1 W": 3, "O to 1 Si and 1 W": 1}, "copies_under_a_slab_atom": 3, "it_rebuilds_the_face": "It moves atoms of the slab by up to about 1.7 Å."}, "known_errors": ["Against 9 binding energies of H, O and small molecules on Ru, Rh and Ir, derived from measurements, the mean absolute error was 0.33 eV (29% of the mean size) in rev-vdW-DF2, 0.49 (43%) in r²SCAN+rVV10, 0.33 (29%) in optB88-vdW and 0.29 (25%) in RPBE. In rev-vdW-DF2, all of them were too strong. RPBE's error is mostly that of NH₃ and two alkanes, which it binds too weakly or not at all. In rev-vdW-DF2, 7 differences between them of over 0.2 eV (0.61 on average) were 25% off, and 100% had the right sign. So rev-vdW-DF2 missed our pass mark (0.2 eV and 25%, with differences under 50% off and 85% right in sign). Trends between faces are barely tested. No measured case had a halogen, a precursor or a large ligand, or was on Mo or a compound.", "That check is of clean faces. Among spectators only two values were checked, water's binding among O on Ru and CO's barrier to burning among O on Rh (with 0.44 of a layer, against the measured 0.5), and the mean absolute error was 0.18 eV (20% of the mean size) in rev-vdW-DF2, 0.33 (37%) in r²SCAN+rVV10, 0.18 (21%) in optB88-vdW and 0.27 (30%) in RPBE. These are too few for a pass.", "A lower arrangement may exist. A fragment that is no step's reactant has seldom had such a start.", "Of 161 random states and tops on covered faces, a search twice as long from another seed found one lower by over 0.1 eV for 29 (18%), by 1.12 eV at most, and only a higher one for 25. It found one for 1 of the 2 that had none.", "In 14 random cases with no spin in the narrower cells, VASP's r²SCAN+rVV10 gave the saddles' heights over their two ends within 0.008 eV of this program's on average (1.0% of their mean size), and 0.04 eV at worst."], "search": "The learned potential PET-MAD relaxed 112 starts, and then 64 changes to the lowest. The starts brought the free molecule down onto the layer or into a hole in it, or took its poses from the clean face, so a lower form may lie behind a barrier. Some were set aside, as it bonded to a spectator (11 starts); one of the slab's atoms left its site (2 starts); it broke up (1 start). Another learned potential relaxed the lowest again. DFT relaxed 6 of the proposed structures.", "reaction": "Si3H8(g) → Si3H8*", "its_energy_eV": {"covered": {"rev-vdW-DF2": -0.77, "r²SCAN+rVV10": -0.78, "optB88-vdW": -0.94, "RPBE": 0.4, "range": "1.34 eV, 185% of their mean size (0.17 eV without RPBE)", "signs": "differ, but only by RPBE's"}, "clean": {"rev-vdW-DF2": -0.54, "r²SCAN+rVV10": -0.52, "optB88-vdW": -0.64, "RPBE": 0.28}}, "rise_from_the_clean_face_eV": {"rev-vdW-DF2": -0.22, "r²SCAN+rVV10": -0.25, "optB88-vdW": -0.3, "RPBE": 0.12, "range": "0.42 eV, 189% of their mean size (0.08 eV without RPBE)", "signs": "differ, but only by RPBE's"}, "in_rev-vdW-DF2": {"bonded": "no bond to the slab", "bonded_on_the_clean_face": "no bond to the slab", "bonds_to_the_slab_Å": "none, and the nearest contact is 1.96 Å", "own_bonds_Å": {"Si1–H2": 1.51, "Si1–H3": 1.49, "Si1–H4": 1.5, "Si1–Si5": 2.35, "Si5–H6": 1.49, "Si5–H7": 1.5, "Si5–Si8": 2.35, "Si8–H9": 1.49, "Si8–H10": 1.54, "Si8–H11": 1.49}, "bader_charge_e": 0.11, "bader_charges_e": {"Si1": 1.86, "Si5": 1.41, "Si8": 1.86}, "work_function_eV": {"the_layer_alone": 5.9, "with_it": 5.11}, "wavenumbers_cm-1": "36 54 70 80 101 116 172 212 277 361 384 441 455 496 564 600 660 679 832 863 877 881 897 910 938 1867 1990 2081 2128 2160 2168 2173 2193", "to_the_nearest_spectators_Å": ["H2–O(l) 2.73", "H2–O(l) 2.79", "Si8–O(l) 3.30"], "structure_Å": "Si1 0.00 0.00 2.51; H2 -0.97 0.23 1.37; H3 -0.50 -1.14 3.33; H4 1.30 -0.41 1.87; Si5 0.29 2.01 3.70; H6 -0.95 2.83 3.65; H7 0.59 1.66 5.12; Si8 2.15 3.19 2.89; H9 3.43 2.48 3.19; H10 2.10 3.24 1.35; H11 2.20 4.60 3.34; O(l) -3.62 0.13 0.73; O(l) -2.13 -1.76 -0.20; O(l) -0.33 3.43 0.73"}, "doubts": ["Some of these results are doubtful; see the notes after them."], "notes_on_the_results": {"doubts": ["Si3H8*, with the layer, moves an atom of the slab by about 1.68 Å, so it doesn't simply lie on the face as that was cut.", "On PET-MAD 12 of 112 starts of Si3H8* broke up, so it may split where it reaches the slab, as most of those starts put it in a ready hole in the layer. Its state is only the lowest that stayed whole."]}, "run_times": ["a search for a fragment's layers with the learned potential PET-MAD (113 atoms): 4,256 s on 16 vCPUs (AMD EPYC).", "anneals by molecular dynamics, and relaxations with a learned potential, and not DFT (100 atoms): 118 s on one shared H100.", "relaxations with a learned potential, and not DFT, 2 runs (100 to 111 atoms): 2 s each on one shared H100.", "rev-vdW-DF2 relaxation of a slab in our DFT code, 8 runs (100 to 111 atoms): 112 to 379 s each on 16 vCPUs (AMD EPYC, Intel Xeon).", "rev-vdW-DF2 single point on a slab in our DFT code, with a search for lower electronic states, 4 runs (100 to 111 atoms): 39 to 299 s each on 16 vCPUs (AMD EPYC, Intel Xeon).", "a search for a fragment's poses with the learned potential PET-MAD (95 atoms): 637 s on 16 vCPUs (AMD EPYC).", "a search for a fragment's poses among spectators with the learned potential PET-MAD (111 atoms): 1,032 s on 16 vCPUs (AMD EPYC).", "r²SCAN+rVV10 single point on a slab in our DFT code, with a search for lower electronic states, 2 runs (100 to 111 atoms): 160 to 360 s each on 16 vCPUs (AMD EPYC, Intel Xeon).", "optB88-vdW single point on a slab in our DFT code, with a search for lower electronic states, 2 runs (100 to 111 atoms): 50 to 107 s each on 16 vCPUs (AMD EPYC, Intel Xeon).", "RPBE single point on a slab in our DFT code, with a search for lower electronic states, 2 runs (100 to 111 atoms): 95 to 114 s each on 16 vCPUs (Intel Xeon).", "rev-vdW-DF2 force constants of an adsorbate by finite differences in our DFT code, 2 runs (111 atoms): 519 to 1,157 s each on 16 vCPUs (Intel Xeon)."]}